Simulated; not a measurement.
{"series": "Rh(hfac)(CO)2* + O* → Rh(hfac)(CO)* + CO2* (hfac is hexafluoroacetylacetonate, C5HO2F6) on Rh(211)", "what_changes": "the layer that covers the face", "about": "These values are gathered from the members' own records, and the series may have further members that aren't given here. A pair of members is compared in the methods that have both. The methods disagree on it if two put it in opposite orders, each by more than any stated margin, and it's otherwise too close to tell if one is within that margin. Signs are counted likewise. A percentage is null where the mean size is within the margin. Agreement between methods doesn't show that they're right.", "quantities": [{"quantity": "the top above the reactants, in eV", "methods_and_checks": ["Plane-wave PAW DFT. rev-vdW-DF2 made the structures and vibrations, from starts that learned potentials proposed, and r²SCAN+rVV10, optB88-vdW and RPBE are single points on those structures. optB88-vdW is close kin to rev-vdW-DF2, so their agreement shows little. RPBE has no dispersion, so it binds large fragments too weakly, to the slab and to each other. A star marks what is adsorbed. Energies are electronic, with no zero-point energy unless they say so. PET-MAD ran with D3 dispersion. A covered cell keeps its whole layer, and no barrier to getting through that is counted. Against 15 barriers of small molecules on Ru, Rh, Ir and NiAl, derived from measurements (three are those of functionals that match molecular beams, one of them RPBE), the mean absolute error was 0.41 eV (46% of the mean size) in rev-vdW-DF2, 0.50 (55%) in r²SCAN+rVV10, 0.35 (39%) in optB88-vdW and 0.16 (18%) in RPBE. On average rev-vdW-DF2 put the 7 from the gas 0.56 eV (77%) too low, the 5 splittings on the surface 0.29 eV (31%) too low and the 3 recombinations 0.28 eV (22%) too high. In rev-vdW-DF2, 29 differences between them of over 0.2 eV (0.87 on average) were 58% off, and 86% had the right sign. So rev-vdW-DF2 missed our pass mark (0.2 eV and 25%, with differences under 50% off and 85% right in sign). RPBE met it. Trends between faces are barely tested. No measured case had a halogen, a precursor or a large ligand, or was on Mo or a silicide. That check is of clean faces. Among spectators only two values were checked, water's binding among O on Ru and CO's barrier to burning among O on Rh (with 0.44 of a layer, against the measured 0.5), and the mean absolute error was 0.18 eV (20% of the mean size) in rev-vdW-DF2, 0.33 (37%) in r²SCAN+rVV10, 0.18 (21%) in optB88-vdW and 0.27 (30%) in RPBE. These are too few for a pass."], "members": [{"member": "none", "rev-vdW-DF2": 1.57, "r²SCAN+rVV10": 1.54, "optB88-vdW": 1.63, "RPBE": 1.91}, {"member": "O*, 10 in the cell, or 5.6 a nm²", "note": "Its own record lists doubts. ", "rev-vdW-DF2": 1.58, "r²SCAN+rVV10": 1.54, "optB88-vdW": 1.64, "RPBE": 2.32}], "agreement": {"margin": 0.05, "all methods but RPBE": {"on_each_member's_sign": {"agree": 2, "disagree": 0}, "on_each_pair's_order": {"agree": 0, "disagree": 0, "too_close_to_tell": 1}}, "all methods": {"on_each_member's_sign": {"agree": 2, "disagree": 0}, "on_each_pair's_order": {"agree": 0, "disagree": 0, "too_close_to_tell": 1}}, "r²SCAN+rVV10 against rev-vdW-DF2": {"on_each_member's_sign": {"agree": 2, "disagree": 0}, "on_each_pair's_order": {"agree": 0, "disagree": 0, "too_close_to_tell": 1}, "mean_difference": -0.035, "mean_absolute_difference_as_percent_of_the_mean_size": 2.2, "mean_absolute_difference_in_changes_between_members_as_percent_of_their_mean_size": null}, "optB88-vdW against rev-vdW-DF2": {"on_each_member's_sign": {"agree": 2, "disagree": 0}, "on_each_pair's_order": {"agree": 0, "disagree": 0, "too_close_to_tell": 1}, "mean_difference": 0.06, "mean_absolute_difference_as_percent_of_the_mean_size": 3.8, "mean_absolute_difference_in_changes_between_members_as_percent_of_their_mean_size": null}, "RPBE against rev-vdW-DF2": {"on_each_member's_sign": {"agree": 2, "disagree": 0}, "on_each_pair's_order": {"agree": 0, "disagree": 0, "too_close_to_tell": 1}, "mean_difference": 0.54, "mean_absolute_difference_as_percent_of_the_mean_size": 34.3, "mean_absolute_difference_in_changes_between_members_as_percent_of_their_mean_size": null}}}]}